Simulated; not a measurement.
{"formula": "BaCuBr3", "space_group": "P2_1/c", "property": "band gap", "method": {"name": "HSE06, without phonons or spin–orbit coupling, but for the values that name the coupling", "program": "dft"}, "notes": ["The remaining notes are on the crystal's structure and ground state.", "r²SCAN binds monovalent Cu in halides too weakly against divalent Cu and the metal, by 0.3 to 0.5 eV for each Cu atom in our tests against measurement. So it makes the real CuCl, CuBr and CuI unstable, and halides with less Cu too stable."], "values": {"band_gap_eV": 4.13, "gap_type": "direct", "valence_top_at": "Γ", "conduction_bottom_at": "Γ", "least_direct_gap_eV": 4.13, "band_gap_with_spin_orbit_eV": 4.12}, "structure": {"cell": {"a": 6.65, "b": 9.135, "c": 11.766, "beta": 124.46}, "sites": [["Ba", "4e", 0.1816, 0.1139, 0.2572], ["Cu", "4e", 0.0926, 0.6224, 0.0241], ["Br", "4e", 0.0922, 0.1642, 0.9512], ["Br", "4e", 0.3279, 0.6919, 0.9361], ["Br", "4e", 0.3085, 0.0303, 0.7233]], "relaxed_in": "r²SCAN+rVV10", "starting_structure": "a calculated one from the Alexandria database"}, "ground_state": {"method": "r²SCAN+rVV10", "program": "dft", "energy_above_hull_meV_per_atom": 23, "band_gap_eV": 2.85, "magnetic_order": "none"}, "notes_on_the_results": {"notes": ["The gap with spin–orbit coupling is HSE06's, less the 0.01 eV that the coupling takes from the gap in r²SCAN on this structure."], "on_the_method": {"known_error": "In our tests on ten ionic halides to which it gave 4 to 6 eV, HSE06 was 1.1 to 2.6 eV narrower than the measured band gap."}}, "run_times": {"this_property": ["HSE06 single point (20 atoms, 16 k-points): 18 s on 32 vCPUs (AMD EPYC).", "r²SCAN single point (20 atoms, 16 k-points): 8 s on 4 vCPUs (AMD EPYC).", "r²SCAN single point (20 atoms, 72 k-points): 10 s on 16 vCPUs (AMD EPYC).", "r²SCAN single point with band energies (20 atoms, 16 k-points, bands at 56 k-points): 29 s on 16 vCPUs (Intel Xeon).", "r²SCAN single point with band energies (20 atoms, 16 k-points, bands at 5 k-points): 9 s on 4 vCPUs (AMD EPYC).", "r²SCAN+SOC single point with band energies (20 atoms, 16 k-points, with a search for the band edges over many further k-points): 19 s on 16 vCPUs (AMD EPYC).", "Together these used 26 vCPU-minutes.", "Of these, the runs added for a study of the band edges with spin–orbit coupling (methods run: r²SCAN, r²SCAN+SOC) used 17 vCPU-minutes.", "A calculation may also rest on runs that weren't added for it."]}}